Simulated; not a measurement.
{"formula": "Co2SiO4", "space_group": "Fd-3m", "property": "lattice thermal conductivity", "of": {"temperature_K": 600}, "method": {"name": "the phonons' Boltzmann equation with three-phonon, four-phonon and isotope scattering but none by spins, and wave-like tunnelling between branches, on forces from r²SCAN+U", "program": "The DFT code, phono3py 4.13 and FourPhonon 1.3, with our own scripts for the force constants", "known_error": "In our test of r²SCAN near 300 K on 44 crystals that are bonded in three dimensions, it lay typically 13% above single crystals' measured values and 50% above polycrystals', and one in ten was off by a factor of 2. None of those was a metal or a magnet, or held hydrogen."}, "notes": ["The crystal is taken as perfectly ordered, and any mixing of its elements on one kind of site, as in a solid solution, would usually lower the conductivity, and greatly if their masses differ widely.", "The conductivity is a mean over directions, for the perfect lattice as it is at 0 K, whether or not that survives to this temperature.", "The force constants were fitted to the forces in 44 randomly displaced supercells, with Born charges found by perturbation theory with PBEsol+U, on the crystal as relaxed in that, with a U of 3.32 eV on Co.", "The strongest bonds set the cubic forces' share, which says little of a loosely held atom.", "The carriers' medians are weighted by the heat that each mode carries, and that of the free path needn't be the product of the other two. These medians follow whichever modes still carry the heat, so more scattering can raise them.", "Branches are counted from the lowest at each wavevector.", "The phonons' mesh has 729 wavevectors, and a listed mode's share of the heat is that of all its equivalent wavevectors together. The modes nearest Γ also stand for the longer waves that the mesh misses, so their shares, and those of the lowest frequencies, depend on the mesh.", "Tunnelling between branches is in the conductivity, and is left out of the shares of the heat and of the medians.", "The grains' walls are taken to scatter every phonon.", "The heat capacity and the diffusivity too are the vibrations' alone.", "Wavevectors q are in the reciprocal axes of the conventional cell.", "The remaining notes are on the crystal's structure and ground state.", "In our tests on oxides, the gap in r²SCAN with a U missed measured ones by 0.5 eV on average, and was about as often too wide as too narrow.", "r²SCAN+U can choose the wrong magnetic order, or give one to a crystal that really has none."], "caution": "Some of these results are doubtful; see the notes after them.", "structure": {"origin_choice": 2, "cell": {"a": 8.152}, "sites": [["Co", "16c", 0, 0, 0], ["Si", "8b", 0.375, 0.375, 0.375], ["O", "32e", 0.2578, 0.2578, 0.2578]], "relaxed_in": "r²SCAN+U (U = 2.3 eV on Co)", "starting_structure": "a calculated one from the Materials Project"}, "values": {"conductivity_W_per_m_K": 8.6, "isotopically_pure_conductivity_W_per_m_K": 8.7, "conductivity_in_100_nm_grains_W_per_m_K": 6.2, "frequency_below_which_heat_is_carried_in_100_nm_grains_cm-1": {"50%": 116, "90%": 286}, "percent_of_heat_by_the_lowest_three_branches_in_100_nm_grains": 70, "lattice_thermal_diffusivity_mm2_per_s": 2.2, "isochoric_heat_capacity_MJ_per_m3_K": 3.87, "heat_carriers": {"median_free_path_nm": 29, "median_speed_km_per_s": 4.0, "median_lifetime_ps": 6.1, "percent_of_heat_capacity_that_carries_half_the_heat": 0.81}, "frequency_below_which_heat_is_carried_cm-1": {"50%": 95, "90%": 230}, "percent_of_heat_by_frequency_cm-1": {"0 to 50": 12, "50 to 100": 43, "100 to 150": 23, "150 to 200": 9, "200 to 250": 5, "250 to 300": 3, "300 to 350": 3, "over 350": 4}, "percent_of_heat_by_branch": {"1": 24, "2": 30, "3": 25, "4": 1, "5": 1, "6": 2, "7 to 42": 17}, "modes_that_carry_the_most_heat": [{"branch": 3, "at": "q = (1/9, 1/9, 1/9)", "equivalent_wavevectors": 8, "frequency_cm-1": 62, "speed_km_per_s": 7.8, "lifetime_ps": 24, "percent_of_heat": 11.3}, {"branch": 3, "at": "q = (2/9, 2/9, 0)", "equivalent_wavevectors": 12, "frequency_cm-1": 100, "speed_km_per_s": 7.3, "lifetime_ps": 8.4, "percent_of_heat": 4.0}, {"branch": 2, "at": "q = (2/9, 0, 0)", "equivalent_wavevectors": 6, "frequency_cm-1": 38, "speed_km_per_s": 4.1, "lifetime_ps": 37, "percent_of_heat": 3.3}, {"branch": 1, "at": "q = (2/9, 0, 0)", "equivalent_wavevectors": 6, "frequency_cm-1": 38, "speed_km_per_s": 4.1, "lifetime_ps": 37, "percent_of_heat": 3.3}, {"branch": 2, "at": "q = (2/9, 2/9, 0)", "equivalent_wavevectors": 12, "frequency_cm-1": 54, "speed_km_per_s": 4.2, "lifetime_ps": 20, "percent_of_heat": 3.1}, {"branch": 1, "at": "q = (1/3, 1/9, 1/9)", "equivalent_wavevectors": 24, "frequency_cm-1": 62, "speed_km_per_s": 4.0, "lifetime_ps": 12, "percent_of_heat": 3.1}, {"branch": 2, "at": "q = (4/9, 2/9, 0)", "equivalent_wavevectors": 24, "frequency_cm-1": 84, "speed_km_per_s": 4.0, "lifetime_ps": 13, "percent_of_heat": 3.1}, {"branch": 3, "at": "q = (1/3, 1/9, 1/9)", "equivalent_wavevectors": 24, "frequency_cm-1": 116, "speed_km_per_s": 7.2, "lifetime_ps": 3.6, "percent_of_heat": 3.0}], "heat_capacity_weighted_anharmonic_linewidth_percent_of_frequency": 2.8, "cubic_forces_at_classical_thermal_displacements_percent_of_harmonic": 21, "four_phonon_percent_of_heat_carrying_phonons_scattering": 9, "tunnelling_percent_of_conductivity": 8}, "ground_state": {"method": "r²SCAN+U", "program": "dft", "energy_above_hull_meV_per_atom": 25, "magnetic_order": "ferromagnetic", "kind_of_order_is_decided_in_this_method": false}, "notes_on_the_results": {"notes": ["The forces are those of the ferromagnetic state that was calculated, at 0 K. Its spins or orbitals then have less symmetry than the crystal, so the fit averages the force constants over their domains, and misses the harmonic forces by 3.8%. Heat that the spins carry is left out, and so is their scattering of phonons. That scattering would lower the lattice's part, above all where the spins are disordered. In our test at 300 K, MnF₂, MnO and MnTe, and NiO and Fe₂O₃ with a U, came out at 0.7 to 1.4 times their measured conductivities, but Cr₂O₃ at 3.4 times.", "The conductivity would be 9% higher without four-phonon scattering, and unchanged in the relaxation-time approximation.", "Our own correction for the longest sound waves, which phono3py's mesh samples poorly, gives 12% of the conductivity.", "Tunnelling isn't calculated again for the mean values without four-phonon scattering, with one isotope of each element and in grains, but is held at 0.71 W/(m K).", "By the fitted force constants, the lowest optical mode at Γ is 150 cm⁻¹, with 94% of its kinetic energy on Co; and the lowest mode of the waves that double the cell, at L, is 134 cm⁻¹, moving the atoms mostly across the wavevector, with 59% of its kinetic energy on Co, 26% on O and 15% on Si.", "A separate calculation of its harmonic spectrum, by frozen waves, found no imaginary mode at its own wavevectors.", "The remaining notes are on the crystal's structure and ground state.", "The crystal lies 25 meV per atom above another structure of this formula, one from the Materials Project in space group Pnma.", "The magnetic order is undecided, since the lowest states are too close to rank with confidence.", "The gap depends on the order: in r²SCAN+U and on the same k-points, another state, with opposed spins and no net moment, has a gap that is 0.07 eV wider."]}, "run_times": {"this_property": ["Drawing of randomly displaced supercells: 1 s on 4 vCPUs (AMD EPYC).", "r²SCAN+U single point, 48 runs (spin-polarised): from 23 s (42 atoms, 12 k-points) to 4.0 min (70 atoms, 12 k-points) on 16 vCPUs (AMD EPYC), summing to 61 min.", "PBEsol+U single point, 4 runs (14 atoms, spin-polarised): from 9 s (48 k-points, light settings) to 17 s (4×4×4 k-mesh) on 4 vCPUs (AMD EPYC), summing to 49 s.", "PBEsol+U search for the lowest filling of the orbitals, 2 runs (14 atoms, 16 k-points, spin-polarised, light settings): 7 to 87 s each on 4 vCPUs (AMD EPYC).", "PBEsol+U relaxation, 2 runs (14 atoms, spin-polarised): 16 s (4×4×4 k-mesh, 6 steps) and 16 s (300 k-points, 2 steps) on 16 vCPUs (AMD EPYC).", "PBEsol+U single point with band energies, 2 runs (14 atoms, 300 k-points, spin-polarised): 12 s (bands at 21 k-points) and 18 s (bands at 135 k-points) on 16 vCPUs (AMD EPYC).", "PBEsol+U DFPT permittivity and Born charges with their ground state (14 atoms, 5×5×5 k-mesh, 6×6×6 k-mesh for the field's response in a reduced basis, spin-polarised): 2.9 min on 16 vCPUs (AMD EPYC).", "phono3py and FourPhonon, phonon Boltzmann transport with three-phonon scattering and randomly sampled four-phonon processes, after a fit of force constants to given forces (14 atoms, 729 three-phonon q-points): 87 s on 16 vCPUs (AMD EPYC).", "Together these used 18 vCPU-hours."]}}